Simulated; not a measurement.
{"formula": "Er4Ir7Ge6", "space_group": "Im-3m", "property": "phonon spectrum", "method": {"name": "harmonic phonons by finite displacements in r²SCAN", "program": "Our DFT code for the forces and phonopy 4.13 for the interpolation, with our own scripts for the force constants and sums", "known_error": "In our tests on crystals that r²SCAN makes metals without moments, the entropy at 298 K was typically 2% from the measured one and at worst 13% too low (13 crystals), the highest optical frequency at Γ, without any longitudinal shift, typically 4% and at worst 14% (14), and the zone's boundary wasn't tested."}, "notes": ["The force constants are from frozen waves at 3 distinct wavevectors, on a superlattice that is at least 14 Å across.", "The electrons are smeared by 0.15 eV, which weakens any anomaly that comes from the Fermi surface.", "The sums over the modes are given whether or not the crystal survives to each temperature, and leave out anharmonicity, thermal expansion and the electrons' part.", "The sums also lack the part of the 4f electrons that are held in the core.", "The k-points can move a metal's low modes far: in our tests a denser mesh raised one by half in one metal, and made a large imaginary one real in another.", "An instability that the Fermi surface causes between the calculated wavevectors could be missed, as could a weak one to a uniform strain.", "The Debye temperature is that of a Debye spectrum with the same mean frequency, and can lie far from the usual one, which rests on the sound waves.", "The dispersion's lines are in the reciprocal axes of the conventional cell, and run from Γ up to the wave that doubles the primitive cell. A point with * is interpolated, which is least sure for the lowest branches, and can make a real mode imaginary.", "Our tests of these vibrations against measurement had no crystal with a partly filled 4f shell in the core.", "The values leave out spin–orbit coupling.", "The remaining notes are on the crystal's structure and ground state.", "Er is calculated as trivalent, with its 4f electrons held in the core, so their moment and levels are left out. Its PAW file is pslibrary's, regenerated with an added f projector that was set by agreement with VASP.", "The ground state's values with spin–orbit coupling are our DFT code's without it, plus the changes that VASP finds in r²SCAN, since our DFT code can't add it with our PAW files that hold 4f electrons in the core."], "structure": {"cell": {"a": 8.308}, "sites": [["Er", "8c", 0.25, 0.25, 0.25], ["Ir", "2a", 0, 0, 0], ["Ir", "12d", 0.25, 0, 0.5], ["Ge", "12e", 0.3181, 0, 0]], "relaxed_in": "r²SCAN", "starting_structure": "a calculated one from the Materials Project"}, "values": {"has_imaginary_modes": false, "highest_frequency_cm-1": 256, "optical_frequencies_at_gamma_cm-1": [52, 52, 52, 87, 99, 99, 99, 105, 105, 105, 117, 117, 117, 128, 128, 128, 128, 128, 129, 133, 133, 133, 138, 138, 138, 143, 143, 143, 144, 144, 198, 198, 198, 207, 207, 207, 212, 212, 212, 231, 231, 231, 241, 241, 242, 244, 244, 244], "frequencies_at_zone_boundary_cm-1": {"N": [51, 55, 64, 70, 75, 79, 80, 85, 91, 95, 100, 104, 105, 111, 111, 111, 113, 119, 122, 124, 128, 130, 131, 133, 134, 137, 139, 139, 140, 145, 146, 146, 150, 201, 206, 207, 209, 209, 213, 214, 215, 217, 219, 223, 223, 232, 236, 236, 238, 245, 249], "H": [61, 61, 61, 84, 88, 88, 88, 91, 91, 91, 96, 96, 96, 96, 96, 96, 120, 120, 120, 124, 124, 125, 125, 125, 136, 136, 136, 144, 144, 144, 145, 145, 175, 198, 198, 198, 208, 208, 208, 223, 223, 223, 223, 223, 223, 226, 226, 235, 235, 235, 256]}, "dispersion_cm-1": {"(ζ, 0, 0)": {"ζ = 0": [0, 0, 0, 52, 52, 52, 87, 99, 99, 99, 105, 105, 105, 117, 117, 117, 128, 128, 128, 128, 128, 129, 133, 133, 133, 138, 138, 138, 143, 143, 143, 144, 144, 198, 198, 198, 207, 207, 207, 212, 212, 212, 231, 231, 231, 241, 241, 242, 244, 244, 244], "ζ = 1/2*": [50, 50, 61, 61, 74, 75, 85, 95, 95, 97, 101, 101, 101, 108, 108, 113, 113, 123, 124, 124, 129, 130, 130, 131, 133, 135, 135, 142, 142, 142, 144, 146, 153, 198, 206, 206, 207, 207, 210, 213, 213, 218, 225, 226, 226, 231, 235, 238, 238, 242, 252], "ζ = 1": [61, 61, 61, 84, 88, 88, 88, 91, 91, 91, 96, 96, 96, 96, 96, 96, 120, 120, 120, 124, 124, 125, 125, 125, 136, 136, 136, 144, 144, 144, 145, 145, 175, 198, 198, 198, 208, 208, 208, 223, 223, 223, 223, 223, 223, 226, 226, 235, 235, 235, 256]}, "(ζ, ζ, 0)": {"ζ = 0": [0, 0, 0, 52, 52, 52, 87, 99, 99, 99, 105, 105, 105, 117, 117, 117, 128, 128, 128, 128, 128, 129, 133, 133, 133, 138, 138, 138, 143, 143, 143, 144, 144, 198, 198, 198, 207, 207, 207, 212, 212, 212, 231, 231, 231, 241, 241, 242, 244, 244, 244], "ζ = 1/4*": [35, 38, 56, 57, 63, 67, 80, 91, 96, 100, 102, 104, 106, 110, 116, 118, 120, 124, 125, 127, 128, 128, 130, 132, 135, 137, 139, 139, 140, 144, 145, 146, 146, 199, 204, 205, 207, 209, 209, 211, 211, 214, 226, 227, 227, 238, 240, 240, 240, 244, 246], "ζ = 1/2": [51, 55, 64, 70, 75, 79, 80, 85, 91, 95, 100, 104, 105, 111, 111, 111, 113, 119, 122, 124, 128, 130, 131, 133, 134, 137, 139, 139, 140, 145, 146, 146, 150, 201, 206, 207, 209, 209, 213, 214, 215, 217, 219, 223, 223, 232, 236, 236, 238, 245, 249]}, "(ζ, ζ, ζ)": {"ζ = 0": [0, 0, 0, 52, 52, 52, 87, 99, 99, 99, 105, 105, 105, 117, 117, 117, 128, 128, 128, 128, 128, 129, 133, 133, 133, 138, 138, 138, 143, 143, 143, 144, 144, 198, 198, 198, 207, 207, 207, 212, 212, 212, 231, 231, 231, 241, 241, 242, 244, 244, 244], "ζ = 1/2*": [57, 57, 57, 73, 73, 77, 77, 77, 87, 87, 87, 89, 117, 117, 118, 124, 124, 124, 126, 126, 126, 127, 127, 127, 134, 137, 137, 137, 149, 149, 149, 149, 149, 207, 207, 207, 207, 207, 209, 209, 209, 223, 223, 223, 229, 229, 229, 236, 245, 245, 245], "ζ = 1": [61, 61, 61, 84, 88, 88, 88, 91, 91, 91, 96, 96, 96, 96, 96, 96, 120, 120, 120, 124, 124, 125, 125, 125, 136, 136, 136, 144, 144, 144, 145, 145, 175, 198, 198, 198, 208, 208, 208, 223, 223, 223, 223, 223, 223, 226, 226, 235, 235, 235, 256]}}, "density_of_states": {"bin_width_cm-1": 20, "percent_of_modes": [0, 0, 5, 6, 11, 11, 21, 11, 0, 1, 16, 13, 5]}, "mean_frequency_cm-1": 150, "mean_frequency_by_element_cm-1": {"Er": 109, "Ir": 129, "Ge": 202}, "debye_temperature_of_the_mean_frequency_K": 287, "widest_gap_cm-1": 23, "branch_groups": [{"branches": 33, "range_cm-1": [0, 175], "kinetic_energy_percent": {"Ir": 57, "Er": 34}}, {"branches": 18, "range_cm-1": [198, 256], "kinetic_energy_percent": {"Ge": 83, "Ir": 13}}], "zero_point_energy_meV_per_atom": 27.9, "vibrational_free_energy_meV_per_atom": {"50 K": 27, "100 K": 23, "200 K": 2, "298 K": -30, "600 K": -171, "1000 K": -419}, "vibrational_entropy_J_per_K_mol_atoms": {"50 K": 3.8, "100 K": 12.6, "200 K": 26.6, "298 K": 35.8, "600 K": 52.8, "1000 K": 65.4}, "isochoric_heat_capacity_J_per_K_mol_atoms": {"50 K": 8.2, "100 K": 17.0, "200 K": 22.4, "298 K": 23.7, "600 K": 24.6, "1000 K": 24.8}, "isochoric_specific_heat_at_298_K_J_per_g_K": 0.165, "mean_on_site_force_constant_N_per_m": {"Er": 135, "Ir": 208, "Ge": 183}, "rms_displacement_along_one_axis_at_298_K_Å": {"Er": 0.077, "Ir": 0.058, "Ge": 0.064}, "rms_displacement_along_one_axis_at_0_K_Å": {"Er": 0.033, "Ir": 0.028, "Ge": 0.036}}, "ground_state": {"method": "r²SCAN", "program": "our DFT code", "energy_above_hull_meV_per_atom": 0, "magnetic_order_without_4f_moments": "none"}, "notes_on_the_results": {"notes": ["The zone's boundary is listed only where a wave doubles the cell. The softest mode there has 71% of its kinetic energy on Er, 15% on Ir and 14% on Ge. Er moves furthest."]}, "run_times": {"this_property": ["Our DFT code, r²SCAN single point (17 atoms, 432 k-points): 69 s on 4 vCPUs (Intel Xeon).", "Our DFT code, r²SCAN single point, 18 runs: from 55 s (17 atoms, 432 k-points) to 12 min (34 atoms, 216 k-points) on 16 vCPUs, summing to 91 min.", "phonopy, phonon spectrum and thermal properties from given force constants (17 atoms): 2 s on 4 vCPUs (AMD EPYC).", "phonopy, phonon density of states from given force constants (17 atoms): 2 s on 4 vCPUs (AMD EPYC).", "phonopy, phonon dispersion from given force constants (17 atoms): 1 s on 4 vCPUs (AMD EPYC).", "Together these used 24 vCPU-hours."]}}